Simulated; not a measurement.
{"formula": "LaRh2", "space_group": "Fd-3m", "property": "electric field gradients and quadrupole couplings", "method": {"name": "r²SCAN", "program": "dft", "known_error": "In our tests on 74 crystals, 83 quadrupole couplings of various elements lay typically 10% from the measured ones, and within 25% four times in five, though small ones can be far off."}, "notes": ["The gradients are for atoms at rest. Vzz is the tensor's principal value of largest size."], "values": {"sites": {"La": {"Vzz_1e21_V_per_m2": 0.0}, "Rh": {"Vzz_1e21_V_per_m2": -8.3, "asymmetry": 0.0, "Vzz_axis": "along ⟨111⟩"}}}, "structure": {"origin_choice": 2, "cell": {"a": 7.651}, "sites": [["La", "8a", 0.125, 0.125, 0.125], ["Rh", "16d", 0.5, 0.5, 0.5]], "relaxed_in": "r²SCAN", "starting_structure": "a measured one from the Crystallography Open Database"}, "ground_state": {"method": "r²SCAN", "program": "dft", "energy_above_hull_meV_per_atom": 0, "magnetic_order": "none"}, "notes_on_the_results": {"notes": ["By Löwdin's projections, Rh's d orbitals hold 8.31 electrons, and dxy + dx²−y² − (dxz + dyz)/2 − dz² is +0.20, with z along the axis of Vzz. These counts move charge from anions to cations, so they compare only between sites with like neighbours, and to about 0.03 electron. A positive imbalance makes Vzz more positive, but uneven p orbitals, which aren't counted, often outweigh it."]}, "run_times": {"this_property": ["r²SCAN single point with electric field gradients, 2 runs (6 atoms): 16 s (12×12×12 k-mesh) and 19 s (15×15×15 k-mesh) on 4 vCPUs.", "r²SCAN single point (6 atoms, 9×9×9 k-mesh): 4 s on 4 vCPUs (AMD EPYC).", "Together these used 2.6 vCPU-minutes."]}}